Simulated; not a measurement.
{"formula": "Rb2Pb(CO3)2", "space_group": "R-3m", "property": "refractive index and optical absorption", "method": {"name": "r²SCAN with spin–orbit coupling, by independent particles, with the shift that would give HSE06's gap without the coupling, and without excitons, local fields or phonons", "program": "dft", "known_error": "In our tests it missed 15 measured gaps of compounds of Tl, Pb or Bi by 0.4 eV on average, mostly too low, and eight refractive indices were 4% too high."}, "notes": ["Each transition is smeared by 0.1 eV, which limits how well an onset is placed.", "Local fields, which are strong in a molecule or a molecular ion, would lower the index most along its bonds, and can halve the birefringence, though they hardly changed a carbonate's.", "The remaining notes are on the crystal's structure and ground state.", "The gap in r²SCAN is typically 20 to 30% too narrow, by our tests.", "With spin–orbit coupling a gap in r²SCAN is usually too narrow, so it needn't be nearer the real one than the gap without."], "structure": {"cell": {"a": 5.59, "c": 19.659}, "sites": [["Rb", "6c", 0, 0, 0.2055], ["Pb", "3a", 0, 0, 0], ["C", "6c", 0, 0, 0.4153], ["O", "18h", 0.1334, 0.8666, 0.5839]], "relaxed_in": "r²SCAN", "starting_structure": "a calculated one, made by putting other elements into a structure from the Materials Project or the Crystallography Open Database and relaxing it with the learned potential PET-OMat"}, "values": {"refractive_index_at_long_wavelengths": 1.74, "electronic_permittivity": 3.01, "refractive_index_at_589_nm": 1.77, "refractive_index_at_589_nm_by_polarisation": {"across c": 1.83, "along c": 1.65}, "birefringence_at_long_wavelengths": 0.157, "birefringence_at_589_nm": 0.175, "abbe_number": 30, "onset_of_direct_absorption_at_1_per_μm_eV": 4.76, "onset_above_band_gap_eV": 0.16, "onset_of_direct_absorption_at_10_per_μm_eV": 4.88, "direct_absorption_at_589_nm_per_μm": 0, "efficiency_of_an_ideal_solar_cell_0.5_μm_thick_by_direct_absorption_percent": 0.0}, "ground_state": {"method": "r²SCAN", "program": "dft", "energy_above_hull_meV_per_atom": 16, "magnetic_order": "none"}, "notes_on_the_results": {"notes": ["Every transition is moved up by 0.93 eV, which without the coupling would make the least direct gap 5.09 eV, as in HSE06. The coupling narrows r²SCAN's least direct gap by 0.33 eV, to 3.83 eV, which the shift makes 4.76 eV. It narrows r²SCAN's band gap by 0.33 eV, and the same change turns the 4.93 eV in HSE06 into 4.60 eV.", "The polarisations' onsets lie close together: their spread, from where one reaches 1 per μm to where all do, is 0.07 eV.", "Up to 12 eV, the mean ε₂, smoothed by 0.1 eV, has 6 peaks, of which the lowest in energy and the most prominent are 3.4 at 5.1 eV, 2.8 at 6.5 eV, 2.9 at 7.9 eV and 3.7 at 8.8 eV.", "Without the coupling, by the same functional and shift, absorption would reach 1 per μm at 5.12 eV, which is 0.19 eV above its band gap of 4.93 eV; the spread between polarisations would be 0.34 eV; the index at 589 nm would be 1.75; the Abbe number would be 34.9; a film's efficiency would be 0.0%."]}, "run_times": {"this_property": ["r²SCAN single point (11 atoms, 4×4×4 k-mesh): 4 s on 4 vCPUs (AMD EPYC).", "HSE06 single point with band energies (11 atoms, 36 k-points, bands at 2 k-points): 6 s on 16 vCPUs (AMD EPYC).", "r²SCAN+SOC single point with band energies (11 atoms, 4×4×4 k-mesh, with a search for the band edges over many further k-points): 4 s on 16 vCPUs (AMD EPYC).", "r²SCAN+SOC single point with independent-particle optics (11 atoms, 196 k-points, 12,544-point k-mesh for the optics, 150 bands): 16 min on 16 vCPUs (Intel Xeon).", "r²SCAN single point with independent-particle optics (11 atoms, 196 k-points, 12,544-point k-mesh for the optics, 75 bands): 41 s on 16 vCPUs (AMD EPYC).", "r²SCAN single point with independent-particle optics (11 atoms, 108 k-points, 75 bands, k·p interpolation between the k-points): 14 s on 4 vCPUs (AMD EPYC).", "Together these used 4.6 vCPU-hours."]}}